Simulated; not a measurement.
{"formula": "Rh2VSi", "space_group": "I4/mmm", "property": "magnetocrystalline anisotropy and orbital moments", "method": {"name": "r²SCAN with spin–orbit coupling, in the projected form, by second variation, summed by tetrahedra", "program": "dft", "known_error": "On 20 ferromagnetic metals in our tests, given their measured structures and orders, it had the measured easy direction for 16 and the anisotropy constant within a factor of two for 10, but another order can reverse its sign. r²SCAN has no unique form for spins that can tilt. On 60 random magnets with small cells, in the DFT code but with smearing, older PAW data and coarser k-meshes, the spin–orbit part in its multicollinear form, which we trust less, differed from the projected form's by a median of 21%, and had the other sign for 6. In the projected form, second variation came within 10% of self-consistent runs for 56 of the 58 of those that had both."}, "notes": ["The anisotropy is for 0 K, and includes the dipolar energy. We haven't tested the orbital moments against measurements.", "The remaining notes are on the crystal's structure and ground state.", "r²SCAN can give a metal moments that are too large, or that the real one lacks, and can choose the wrong order."], "structure": {"cell": {"a": 3.873, "c": 6.992}, "sites": [["Rh", "4d", 0, 0.5, 0.25], ["V", "2a", 0, 0, 0], ["Si", "2b", 0, 0, 0.5]], "relaxed_in": "r²SCAN", "starting_structure": "a calculated one from the Alexandria database"}, "values": {"anisotropy_constant_MJ_per_m3": -0.064, "anisotropy_energy_meV_per_magnetic_atom": -0.021, "easy_plane_at_right_angles_to": "c", "direction_is_clear_of_the_k_point_error": true, "orbital_moments_μB": {"spins along c": {"Rh": -0.001, "V": 0.015}, "spins along a": {"Rh": -0.003, "V": 0.004}}}, "ground_state": {"method": "r²SCAN", "program": "dft", "energy_above_hull_meV_per_atom": 32, "magnetic_order": "antiferromagnetic"}, "notes_on_the_results": {"notes": ["In the calculated order, spins are parallel out to 3.87 Å, and opposed in half of the V–V pairs at 4.44 Å and in none at 5.48 Å. The real crystal's pattern can be another.", "Spin–orbit coupling is added to the collinear state by second variation. In r²SCAN the spin moments within atomic spheres are V ±1.13 μB.", "The spins lie in the plane at right angles to c. Along c they cost 0.0211 meV per magnetic atom more, so K = −0.064 MJ/m³, to within about 0.023 from the k-points and how they are summed.", "In meV per magnetic atom, the energy along a less that along c is made of −0.0258 from spin–orbit coupling in second variation with smearing, +0.0152 from removing the smearing and −0.0105 from the dipolar fields between the atoms (without a sample's shape). Half the change in each element's spin–orbit energy is Rh +0.0191, V −0.0449, Si +0.0032. That splits what two elements cause together equally between them, and would add up to the first part if second order were exact. The shares leave out what removing the smearing adds, so they are at best a rough guide to which element causes the anisotropy.", "Orbital moments are means over a site's atoms, projected on orthogonalised (Löwdin) atomic orbitals, in second variation, and positive where parallel to the atom's spin.", "The dipolar part is summed over the spin density of the run without spin–orbit coupling. It leaves out each atom's field on itself, taking an atom to be all the points that lie nearest to it. With touching spheres as the atoms, it would be −0.0109 meV per magnetic atom, in place of −0.0105.", "In its projected form, r²SCAN sees the spin density only along the direction that is being tested, so a tilt of the spins away from that direction has no exchange field.", "The finest k-mesh has 1,600 points. The directions' energies are summed on it by tetrahedra, which have no smearing but converge more slowly with the k-mesh. The density, the spin and orbital moments and the elements' shares have a Gaussian smearing of 0.1 eV. The PAW data and the cutoff, of 495 eV, are the defaults of the DFT code."]}, "run_times": {"this_property": ["r²SCAN single point (16 atoms, 200 k-points, spin-polarised): 35 s on 4 vCPUs (Intel Xeon).", "NumPy and SciPy, dipolar sum over the spin density: 10 s on 4 vCPUs (Intel Xeon).", "r²SCAN single point with force-theorem magnetic anisotropy, continued from the converged state (16 atoms, 200 k-points, 1,600-point k-mesh for the non-self-consistent bands, spin-polarised): 4.7 min on 4 vCPUs (Intel Xeon).", "Together these used 22 vCPU-minutes."]}}